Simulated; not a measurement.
{"formula": "LiTlF4", "space_group": "I4_1/a", "property": "spin–orbit splittings at the band edges", "method": {"name": "r²SCAN with spin–orbit coupling", "program": "dft", "known_error": "In our tests on 11 semiconductors with no atom heavier than tellurium, r²SCAN's split-off energies were typically 5% under the measured ones (in Carrier and Wei, arXiv:cond-mat/0403409), while its gaps are usually too narrow, and its spin splittings have had only one test against measurement (Sakano et al., arXiv:1205.3005)."}, "notes": ["The bands, and so the gap, were made self-consistent with spin–orbit coupling, with no atom moved.", "The crystal has an inversion, which with time reversal keeps every level twofold, so no band's spins are split.", "Coordinates of k are in the reciprocal axes of the conventional cell.", "The remaining notes are on the crystal's structure and ground state.", "The gap of a halide in r²SCAN is typically 25 to 35% too narrow, by our tests."], "values": {"r²SCAN_gap_without_the_coupling_eV": 3.42, "r²SCAN_gap_with_the_coupling_eV": 3.42, "valence_top_at": "near k = (0.24, 0.28, 0.04)", "conduction_bottom_at": "Γ", "valence_spin_splitting_meV": 0, "valence_spin_splitting_coefficient_α_eV_Å": 0, "conduction_spin_splitting_meV": 0, "conduction_spin_splitting_coefficient_α_eV_Å": 0}, "structure": {"origin_choice": 2, "cell": {"a": 5.149, "c": 10.648}, "sites": [["Li", "4a", 0, 0.25, 0.125], ["Tl", "4b", 0, 0.25, 0.625], ["F", "16f", 0.1682, 0.0263, 0.7932]], "relaxed_in": "r²SCAN", "starting_structure": "a calculated one, made by putting other elements into a structure from the Materials Project or the Crystallography Open Database and relaxing it with the learned potential PET-OMat"}, "ground_state": {"method": "r²SCAN", "program": "dft", "energy_above_hull_meV_per_atom": 0, "magnetic_order": "none"}, "notes_on_the_results": {"notes": ["Without the coupling, neither edge is a threefold level that lies clear of the other bands, so no split-off energy is given."]}, "run_times": {"this_property": ["r²SCAN+SOC single point with band energies (12 atoms, 75 k-points, with a search for the band edges over many further k-points): 8 s on 16 vCPUs (Intel Xeon)."]}}